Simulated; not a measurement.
{"formula": "Zr3V3C", "space_group": "Fd-3m", "property": "a calculation that gave no result", "of": {"calculation": "the phonons' Boltzmann equation", "settings": {"functional": "r2SCAN", "temperature": 300, "grain": 100}}, "method": {"name": "the phonons' Boltzmann equation, for the crystal as relaxed in r²SCAN", "program": "dft"}, "notes": ["Those differ slightly, which adds to the error of any difference between the runs, and can by itself fail a check.", "The remaining notes are on the crystal's structure and ground state.", "r²SCAN can give a metal moments that are too large, or that the real one lacks, and can choose the wrong order."], "caution": "The crystal's structure or ground state is in some doubt; see the notes after the results.", "structure": {"origin_choice": 2, "cell": {"a": 12.302}, "sites": [["Zr", "48f", 0.4359, 0.125, 0.125], ["V", "16c", 0, 0, 0], ["V", "32e", 0.2012, 0.2012, 0.2012], ["C", "16d", 0.5, 0.5, 0.5]], "relaxed_in": "r²SCAN", "starting_structure": "a calculated one from the Materials Project"}, "ground_state": {"method": "r²SCAN", "program": "dft", "energy_above_hull_meV_per_atom": 87, "magnetic_order": "antiferromagnetic"}, "notes_on_the_results": {"notes": ["The conductivity isn't settled, since in 2 of the first 2 pairs of displaced supercells the electrons settled with other magnetic moments than the crystal's at rest. The supercells have other k-points and another smearing than the ground state, which can change a metal's moments too.", "The remaining notes are on the crystal's structure and ground state.", "In its magnetic order, a distortion strains the crystal by up to 0.7% and shifts atoms by up to 0.01 Å, which is averaged out in the structure that is given."]}, "run_times": {"this_calculation": ["Drawing of randomly displaced supercells: 2 s on 4 vCPUs (AMD EPYC).", "r²SCAN single point, 3 runs (spin-polarised): from 9.8 min (84 atoms, 18 k-points) to 23 min (140 atoms, 12 k-points) on 16 vCPUs (AMD EPYC), summing to 53 min.", "r²SCAN single point, with its SCF unconverged (84 atoms, 18 k-points, spin-polarised): 56 min on 16 vCPUs (AMD EPYC).", "r²SCAN single point (84 atoms, 18 k-points, spin-polarised): 2.3 h on 32 vCPUs (Intel Xeon).", "Together these used 103 vCPU-hours."]}}